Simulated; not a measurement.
{"formula": "Ra2YbRuO6", "space_group": "Fm-3m", "property": "altermagnetism and spin splitting", "method": {"name": "r²SCAN", "program": "dft", "known_error": "Its classing of a given order agreed with a second analysis for all 137 antiferromagnets in our tests, so it is as sure as the calculated order and structure."}, "notes": ["These values belong to the calculated collinear order, which may well not be the real one, and another order would have others.", "The values leave out spin–orbit coupling.", "The remaining notes are on the crystal's structure and ground state.", "Nearly all the compounds of Ra from which the hull is built are copies of like elements' compounds, so a missing competing phase is likelier than usual.", "r²SCAN binds trivalent Yb too weakly, by about 0.6 eV for each Yb atom beyond its usual error, and divalent YbCl₂ by 0.4, in our tests against measurement. It also puts Yb's filled 4f levels too high, which narrows the gap of a compound of divalent Yb or closes it.", "Beside the open 4f shell of trivalent Ce, Eu or Yb, the gap in r²SCAN usually opens at the 4f levels, and was 4 to 8 times too narrow in our tests on five oxides.", "r²SCAN can choose the wrong magnetic order, or give one to a crystal that really has none."], "caution": "The crystal's structure or ground state is in some doubt; see the notes after the results.", "values": {"is_altermagnet": false, "largest_spin_moment_within_a_sphere_μB": 1.54}, "structure": {"cell": {"a": 8.385}, "sites": [["Ra", "8c", 0.25, 0.25, 0.25], ["Yb", "4a", 0, 0, 0], ["Ru", "4b", 0.5, 0.5, 0.5], ["O", "24e", 0.2647, 0, 0]], "relaxed_in": "r²SCAN", "starting_structure": "a guess, made by putting other elements into another crystal's structure, with its cell estimated from like compounds, by learned potentials and a fit to DFT's volumes"}, "ground_state": {"method": "r²SCAN", "program": "dft", "energy_above_hull_meV_per_atom": 0, "magnetic_order": "antiferromagnetic", "kind_of_order_is_decided_in_this_method": false}, "notes_on_the_results": {"notes": ["In the calculated order, Ru spins are opposed in 2/3 of the Ru–Ru pairs at 5.93 Å and in none at 8.39 Å. In the calculated order, Yb spins are opposed in 2/3 of the Yb–Yb pairs at 5.93 Å and in none at 8.39 Å. The real crystal's pattern can be another.", "It isn't an altermagnet, since a translation takes one spin's atoms to the other's, which makes the two spins' bands the same at every k-point. None of the orders that were searched is one.", "The remaining notes are on the crystal's structure and ground state.", "One compound that might be among its lowest competing phases, Ra₃YbRu₂O₉ (structure by analogy, space group P6_3/mmc, with 30 atoms in its primitive cell), went uncalculated, so the energy above the hull may be too low.", "The magnetic order is undecided, since the states that were compared may fill their orbitals differently.", "The ground state leaves out spin–orbit coupling, which is strong on Ru, and can change or remove the moments, and with them the order and any gap."]}}